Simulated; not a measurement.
{"formula": "LaGaO3", "space_group": "R-3c", "property": "point defect", "of": {"defect": "Ga on La's site"}, "method": {"name": "r²SCAN supercell at one k-point, searched from several starting structures in PBEsol, relaxed in VASP, given its energies by single points in our DFT code, corrected for its size, and set against HSE06's band edges", "program": "VASP 6.6.1 for the supercells' structures, with our DFT code for their energies, our DFT code for the band edges and the permittivity, and pydefect 0.10.1 for the correction", "known_error": "This sort of defect wasn't checked systematically, but donors' levels deeper than 0.1 eV were 0.4 eV from measured ones on average, and anion vacancies' 0.6 eV, and localised holes were up to 0.8 eV too deep; formation energies were 0.5 eV off for Schottky and Frenkel pairs, nearly all in halides, and a like calculation of neutral oxygen vacancies was 0.8 eV off. All those tests but the oxygen vacancies' had VASP's energies for the supercells, and not our DFT code's. The cells weren't relaxed again in our DFT code, which would usually change the energies only slightly. A capture's relaxation and emission peak are more sensitive to that."}, "notes": ["Charges from +2 to −2 were calculated, in a supercell of 60 atoms whose images lie 9.5 Å apart. There, at one mean-value k-point, away from Γ, VASP relaxed 16 defect structures with PBEsol, and then, with r²SCAN, the best at each charge that the defect held. A relaxation stops, often at its first step in the second functional, once it is predicted to gain under 4 meV more in the first or 8 meV in the second, and that gain is counted. One that runs out of steps may have up to 50 meV left. The size correction (after Kumagai and Oba) uses a static permittivity of 25 to 42 by axis.", "The remaining notes are on the crystal's structure and ground state.", "The gap in r²SCAN is typically 20 to 30% too narrow, by our tests."], "caution": "Some of these results are doubtful; see the notes after them.", "values": {"host_band_gap_eV": 5.47, "stable_charges": [2, 1, 0, -2], "transition_levels": [{"charges": "+2/+1", "above_valence_band_eV": null, "below_conduction_band_eV": null}, {"charges": "+1/0", "above_valence_band_eV": 1.0, "below_conduction_band_eV": 4.47, "kind": "hole localised at the defect"}, {"charges": "0/-2", "above_valence_band_eV": 3.35, "below_conduction_band_eV": 2.12}], "formation_energy_with_fermi_level_at_valence_band_top_eV": {"+2": null, "+1": 1.58, "0": 2.59, "-1": 6.17, "-2": 9.28}, "formation_energy_with_fermi_level_in_mid_gap_eV": 2.59, "growth_for_these_energies": {"favours_the_defect": "most", "chemical_potentials_from_elements_at_0_K_eV": {"Ga": -0.15, "La": -4.5}, "in_equilibrium_with": ["solid La₃Ga₅O₁₂ from the Materials Project"]}, "opposite_growth": {"chemical_potentials_from_elements_at_0_K_eV": {"Ga": 0.0, "La": -3.83}, "in_equilibrium_with": ["solid La₄Ga₂O₉ from the Materials Project"], "adds_to_formation_energy_eV": 0.52}, "unpaired_electrons": {"+2": null, "+1": 1, "0": 0, "-2": 0}, "capture_of_a_carrier": {"charge_before": -2, "captures": "hole", "zero_phonon_line_eV": 3.12, "relaxation_energy_eV": 1.51, "mean_phonon_energy_meV": 35, "huang_rhys_factor": 42.8, "classical_barrier_to_nonradiative_capture_eV": 0.42, "emission_peak_if_radiative_eV": 1.6, "emission_width_at_300_K_eV": 0.71}}, "structure": {"cell": {"a": 5.531, "c": 13.351}, "sites": [["La", "6a", 0, 0, 0.25], ["Ga", "6b", 0, 0, 0], ["O", "18e", 0.4389, 0, 0.25]], "relaxed_in": "r²SCAN", "starting_structure": "a calculated one from the Materials Project"}, "ground_state": {"method": "r²SCAN", "program": "our DFT code", "energy_above_hull_meV_per_atom": 0, "magnetic_order": "none"}, "notes_on_the_results": {"notes": ["Aligned by the mean electrostatic potential, HSE06's valence-band top lies 0.75 eV below r²SCAN's, and its conduction-band bottom 0.28 eV above r²SCAN's, whose gap is 4.44 eV with the supercell's settings. Unless it is said below, a deep level stays put while those edges move, so its depth changes by that edge's shift.", "The formation energies and levels are from single points in our DFT code with r²SCAN, at the same k-point, on the structures that VASP relaxed: the perfect cell's and the defect's at charges of +2, 0, −1 and −2, and also as the trapped hole distorts it. The elements' energies are our DFT code's too, as the chemical potentials are. The structures, the spins, the orbitals that decide which states count and the relaxation that follows a capture are VASP's. So are r²SCAN's own gap and band edges above, and the energy by which the perfect crystal traps a carrier, which therefore compares only roughly with the energies here.", "The level (+2/+1) isn't settled, since if the localised hole comes out too deep, it comes out too near the valence band. At the level (+1/0) the hole is localised on a single O (one with 3 Ga and 2 La neighbours). Its energy is taken from the orbital that it empties, in the distorted cell with that orbital filled, since r²SCAN would spread it out, and moves with the valence-band top from r²SCAN to HSE06. The level (0/−2) takes more than one electron at once (negative U), and there the charge −1 lies 0.23 eV higher.", "At a charge of 0, it has 5 O at 1.94 to 2.42 Å, where La had 9 O at 2.43 to 2.76 Å (of which 4 O are now 3.03 to 3.14 Å away), and lies 0.3 Å off the site. At a charge of +2, it has 6 O at 1.98 to 2.81 Å, where La had 9 O at 2.43 to 2.76 Å (of which 3 O are now 3.17 to 3.41 Å away), and lies 0.7 Å off the site, and one O atom has moved 1.3 Å towards the defect's site. At a charge of −2, it has 6 O at 2.27 to 2.88 Å, where La had 9 O at 2.43 to 2.76 Å (of which 3 O are now 2.77 to 3.04 Å away). At a charge of +1 the defect has the localised hole. 67% of its orbital is on one O, with 20% in all on two more O nearby. The first O's 3 bonds to Ga, of 2.00 to 2.11 Å, change by between −0.07 and +0.41 Å, and its 2 bonds to La, of 2.94 Å, lengthen by 0.17 Å. The O moves 0.37 Å relative to those neighbours.", "At a charge of −2 the defect can capture a hole from the valence-band top, which frees 3.12 eV. The atoms then move, and give 1.51 eV to phonons, so the emission peaks at 1.60 eV. Of that relaxation, 0.36 eV is the correction for the cell's size, mostly for the ions' polarisation beyond it. The motion and its forces are only those within the cell. By the forces that set off that motion, the phonons' mean energy is 35 meV, and so the Huang–Rhys factor is 43. That makes the band 0.54 eV wide at half its height in the cold, and 0.71 eV at 300 K. The two states' parabolas cross 0.42 eV up, which is the classical barrier to capture without light. Any error in HSE06's gap passes into these energies. This capture is at the level (−1/−2), 3.12 eV above the valence-band top and 2.35 eV below the conduction-band bottom. That isn't among the levels above, since the state at a charge of −1 misses being stable by 0.23 eV where it comes nearest. In that state, with one unpaired electron and 52% of the atoms' spin on one Ga, it has 5 O at 2.04 to 2.47 Å, where La had 9 O at 2.43 to 2.76 Å (of which 5 O are now 3.10 to 3.30 Å away), and lies 0.6 Å off the site. Stiff modes rule the phonons' mean energy, so the Huang–Rhys factor is a lower bound. The hole is taken from its band's edge, though by this method it first traps itself in this crystal, by 0.34 eV, which would lower the zero-phonon line by as much. In our tests in GaN, this method's emission peaks were 0.15 to 0.9 eV too low.", "Much of the conduction-band bottom lies on La, whose 4f levels r²SCAN misplaces, so the defect's levels are less sure than usual.", "By this method a hole also traps itself in the perfect crystal, by 0.34 eV, so no more than the rest of its depth binds it to the defect.", "O₂ is taken as no richer than at 1000 K and 1 bar, and all else is at 0 K. With the Fermi level less than 0.83 eV below the conduction-band bottom its energy is below zero, so it would form until it had pushed the Fermi level back.", "The charge +1 came out stable by no more than this method's error, so it may not be stable at all. An electron that might trap itself beside it wasn't sought. Places off the site weren't searched at a charge of 0, and so small an ion may lie lower at one. This Ga has no valence electron left to give once the defect's charge is 0, so at +2 the further holes are on the host's atoms, some of which may have formed a new bond. Only the nearest neighbours are listed, so longer bonds may be left out. HSE06 often makes so wide a gap too narrow, by a few tenths of an eV or, in the widest, by over 2 eV, so levels may lie further from one edge or both than is given, and one just inside the true gap may be missed. The edges' error also passes into the formation energies of charged states, and of those with a shallow or localised carrier.", "Another form of this crystal is 1 meV per atom lower, so this one may be unstable to a distortion that this supercell can't hold.", "With two or more holes, this defect may have a lower structure than the search found, since the atoms around it can then bond or move in more ways than were tried. So the values that this is likeliest to change aren't given, and the others are for the structures that were found."]}, "run_times": {"this_property": ["Our DFT code, r²SCAN single point, 7 runs: from 5 s (10 atoms, 80 k-points) to 28 s (60 atoms, 1 k-point, spin-polarised, charged cell) on 4 vCPUs, summing to 1.7 min.", "Our DFT code, HSE06 single point with band energies (10 atoms, 50 k-points, bands at 1 k-point): 29 s on 16 vCPUs (AMD EPYC).", "Our DFT code, r²SCAN single point with band energies, 2 runs (10 atoms, 243 k-points): 6 s (bands at 4 k-points) and 6 s (bands at 16 k-points) on 4 vCPUs.", "Our DFT code, r²SCAN DFPT Γ-point phonons, permittivity and Born charges with their ground state (10 atoms, 80 k-points, further k-points of its own for the field's response): 20 s on 16 vCPUs (AMD EPYC).", "pydefect, finite-size charge corrections, 27 runs: 1 to 4 s each on 4 vCPUs (AMD EPYC), summing to 71 s.", "Its runs, timed or not, include those on the perfect crystal, and any on an element, but not those behind its hull of competing phases."]}}